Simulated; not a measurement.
{"formula": "Fe2O3", "space_group": "Pbcn", "property": "magnetic ground state among collinear orders", "method": {"name": "r²SCAN+U (U = 2.5 eV on Fe)", "program": "dft", "known_error": "On oxides and halides with a U in our tests, it told rightly whether a magnet has a net moment or is an antiferromagnet in 158 of 184, missed measured ordered moments by 0.3 μB on average, and gave an order to 10 of 11 that really have none."}, "notes": ["The moments are spins alone, and a site's is that within a sphere whose radius is about 0.4 of its atom's shortest bond.", "A real form can lie above another if it is made at high pressure or temperature. DFT can also misrank two forms, as r²SCAN puts rutile above anatase, and hcp Co above bcc.", "In our tests on oxides, the gap in r²SCAN with a U missed measured ones by 0.5 eV on average, and was about as often too wide as too narrow."], "caution": "Some of these results are doubtful; see the notes after them.", "structure": {"cell": {"a": 7.423, "b": 5.07, "c": 5.242}, "sites": [["Fe", "8d", 0.113, 0.2479, 0.0274], ["O", "4c", 0, 0.9527, 0.25], ["O", "8d", 0.1538, 0.393, 0.4001]], "relaxed_in": "r²SCAN+U (U = 2.5 eV on Fe)", "starting_structure": "a calculated one from the Materials Project"}, "values": {"magnetic_order": "antiferromagnetic", "kind_of_order_is_decided_in_this_method": true, "net_moment_μB_per_formula_unit": 0.0, "site_moments_μB": {"Fe": [3.9, -3.9]}, "list_of_orders": [{"order": "the ground state's order (spins opposed in all of the Fe–Fe pairs at 2.86 Å, none at 3.07 Å and all at 3.28 Å)", "energy_meV_per_magnetic_atom": -205}, {"order": "spins opposed in half of the Fe–Fe pairs at 2.86 Å, half at 3.07 Å and half at 3.28 Å", "energy_meV_per_magnetic_atom": -166}, {"order": "spins opposed in 3/4 of the Fe–Fe pairs at 2.86 Å, 1/4 at 3.07 Å and 3/4 at 3.28 Å", "energy_meV_per_magnetic_atom": -162}, {"order": "spins opposed in none of the Fe–Fe pairs at 2.86 Å, all at 3.07 Å and none at 3.28 Å", "energy_meV_per_magnetic_atom": -161}, {"order": "parallel spins", "energy_meV_per_magnetic_atom": 0}]}, "measured": ["Measured on Fe2O3 (γ): saturation moment per atom 0.48 μB (0 K).", "Measured on Fe2O3 (γ (maghemite)): saturation moment per atom 0.478 μB."], "ground_state": {"method": "r²SCAN+U", "program": "dft", "energy_above_hull_meV_per_atom": 58}, "notes_on_the_results": {"notes": ["By their coarse meshes of k-points, the list's energies can be several meV off.", "The crystal lies 58 meV per atom above another structure of this formula, a measured one (COD 2101167) in space group R-3c.", "Spins are opposed in all of the Fe–Fe pairs at 2.87 Å and in none at 3.04 Å. The spins form (110) layers 0.9 to 1.2 Å apart, two up and two down.", "This is the lowest state found from 33 collinear starts. The list's distances and energies, per Fe, are from rougher runs with fewer k-points, on the structure relaxed from parallel spins. With the two compared states relaxed and with the full k-points, this state lies 215 meV per Fe below parallel spins. The list leaves out further states, from −152 up."]}}